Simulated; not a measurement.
{"defect": "interstitial H", "place": "1.4 Å into the amorphous Al₂O₃ from interface 1, orthorhombic Hf₀.₅Zr₀.₅O₂(100) under amorphous Al₂O₃", "stack": "orthorhombic Hf₀.₅Zr₀.₅O₂(100) on amorphous Al₂O₃", "series": ["interstitial H in a stack of orthorhombic Hf₀.₅Zr₀.₅O₂(100) on amorphous Al₂O₃, by its depth at interface 1, orthorhombic Hf₀.₅Zr₀.₅O₂(100) under amorphous Al₂O₃"], "model": "The clean cell has 285 atoms and is 11.3 × 11.3 Å in the plane. It repeats 13 Å of orthorhombic Hf₀.₅Zr₀.₅O₂ and 11 Å of amorphous Al₂O₃, with no vacuum. The periodic stack has 13 Å of orthorhombic Hf₀.₅Zr₀.₅O₂(100), at its own lattice, and 11 Å of amorphous Al₂O₃, with two abrupt interfaces and no hydrogen. The crystal's longest axis is normal to the interfaces, so it is polarised along them, and not across them. The glass was melted and quenched between the crystal's faces, with springs to keep the crystal whole, on the learned potential NEP89, and then annealed on the learned potential PET-MAD, while a restraint kept the layers from polarising along the normal. This one was chosen from 8 that r²SCAN relaxed, by their energies, gaps, built-in fields and odd coordinations. It was made with Hf, of which Zr then replaced half, in an ordered pattern. r²SCAN aged it by keeping whichever of 322 local disturbances lowered it, and relaxed its atoms and its period. The disorder of so small a cell leaves a built-in field of about 0.3 V/nm in the orthorhombic Hf₀.₅Zr₀.₅O₂, in r²SCAN. It is one model of many possible local structures.", "method": "Plane-wave PAW DFT in our DFT code, with waves that fade out about a cutoff of 510 eV and end at 561, the one k-point (¼, ¼, ¼) and 0.01 eV of Gaussian smearing. The meta-GGA r²SCAN and the screened hybrid HSE06 each relaxed all the atoms, at a fixed lattice. The learned potential PET-MAD, which knows no charge, relaxed 70 starts near this site and proposed 26 forms. Rough neutral single points, and then the relaxed states' orbitals, suggested which charges could be stable with the Fermi level between about 0.0 and 5.8 eV on HSE06's scale below. No charge past ±4 was tried, nor past ±2 in a cell that differs from the clean one only by an O atom or an added H. r²SCAN relaxed the likeliest forms, and some that were built by rule, with the charge +1, 0 or −1. In each charge that it held, it also relaxed any new form among the lowest two that another learned potential found from those forms and 32 or more distortions. That search had two rounds, whose starts and forms are counted together, repeats included. The second had more and other distortions, and handed up to twice as many forms to r²SCAN. HSE06 relaxed the lowest of them and further starts, with the charge +1, 0 or −1. Each charge's lowest state was then solved again, in every functional, with a free spin and a search for lower electronic states. A charge counts only if it stays at the defect. Its periodic images are removed by this study's own solution of Komsa and Pasquarello's model, with a Gaussian charge and a fitted dipole between layers of calculated permittivity, lined up at the far atoms. As a check, HSE06 relaxed each state again in a cell of twice the area, without that search. A layer's band edges are calculated apart, in the same functional on a k-mesh, and lined up by the potential at its inner atoms. They are the bulk material's, and lack a thin layer's confinement, though a monolayer's are those of the lone sheet. A crystal's have r²SCAN's shift from spin–orbit coupling, which nothing else has, and a glass's lie in the tails of its bands. No energy has vibrations or temperature.", "known_errors": "Against 10 measured levels of dangling bonds at Si and SiC under SiO₂, HSE06 was 0.58 eV off on average (28% of the gap). That failed our check, as it did no better between like cases than predicting no change. On Si its +1/0 levels were on average 0.31 eV too low (28%), and its 0/−1 levels 0.13 eV too high (12%). On SiC those of a C adatom over a second-layer C, which may not be the measured centre, were 2.01 eV too high (62%). Against 46 measured levels of main-group defects in bulk crystals, placed in the middle of such stacks' channels, HSE06 gave a value for 43, and was 0.13 eV off on average (7% of the gap). That missed our marks, but beat predicting no change between like cases. Against 24 measured levels of transition metals placed likewise, HSE06 was 0.18 eV off on average (13% of the gap). That passed our check. Against 9 measured levels in insulators, which are less surely assigned, HSE06 gave a value for 7, and was 0.54 eV off on average (8% of the insulator's calculated gap), mostly too low. That missed our marks, but beat predicting no change between like cases. Against 36 measured valence offsets at insulators, HSE06 was 0.73 eV off on average (36% of their size), mostly too low. That missed our marks, but beat predicting no change between like cases. HSE06's isotropic hyperfine couplings were a median of 22% from 9 measured ones. That missed our marks, but beat predicting no change between like cases. A 4×4 k-mesh moved r²SCAN's formation energies of seven defects by up to 0.03 eV (about 1%) in a stack on Si that is 12 Å wide, and a Si vacancy's by 0.18 eV (about 5%) in one of 11 Å. The search for forms had one round unless the method says two, and it can miss a lower one, above all in a glass. After one round, a harder search put some charge over 0.1 eV lower in r²SCAN in 18 of 70 random defects, by 0.55 eV on average (19% of those formation energies) and up to 1.3. After two, a third round did so in 8 of 50 others, by 0.47 eV on average (23% of those formation energies) and up to 1.0. A state with fewer than two unpaired electrons had our DFT code's light search for lower electronic states, and its standard one lowered none of 180 such states. In 139 defects, VASP's r²SCAN levels on the same structures differed by 0.02 eV on average (0.8% of the first layer's HSE06 gap).", "notes": ["In HSE06's charge 0 the H is no atom or hydride, but still a proton on an anion, and each electron beyond charge +1 lies on the stack's own atoms beside it.", "In charge +1 it lies 2.4 Å into the amorphous Al₂O₃ from interface 1, orthorhombic Hf₀.₅Zr₀.₅O₂(100) under amorphous Al₂O₃.", "In charge −1 it lies 1.2 Å into the orthorhombic Hf₀.₅Zr₀.₅O₂ from interface 1, orthorhombic Hf₀.₅Zr₀.₅O₂(100) under amorphous Al₂O₃.", "In HSE06 the valence band of amorphous Al₂O₃ reaches into the gap of orthorhombic Hf₀.₅Zr₀.₅O₂, to 0.38 eV, so a level or a Fermi level under that lies in that band."], "conventions": "Edges, levels and orbitals count from each functional's own valence edge of orthorhombic Hf₀.₅Zr₀.₅O₂, where that layer comes nearest to the defect. A formation energy has the Fermi level there, and exchanges atoms with H₂ molecules. Atoms keep their numbers in the clean stack. The near atoms' places count from the defect's centre, with z across the layers. Each is at its periodic image nearest that, so a bond may cross the cell's edge. An IAO charge is an atom's charge in our DFT code's intrinsic atomic orbitals. A distortion includes any shift of whole layers against each other, which so small a cell can exaggerate.", "band_edges_eV": {"HSE06": {"orthorhombic Hf₀.₅Zr₀.₅O₂": {"valence": 0.0, "conduction": 5.57}, "amorphous Al₂O₃": {"valence": 0.38, "conduction": 5.82}}, "HISS": {"orthorhombic Hf₀.₅Zr₀.₅O₂": {"valence": 0.0, "conduction": 6.44}, "amorphous Al₂O₃": {"valence": 0.38, "conduction": 6.89}}, "TASK": {"orthorhombic Hf₀.₅Zr₀.₅O₂": {"valence": 0.0, "conduction": 5.2}, "amorphous Al₂O₃": {"valence": 0.49, "conduction": 6.6}}, "r²SCAN": {"orthorhombic Hf₀.₅Zr₀.₅O₂": {"valence": 0.0, "conduction": 4.45}, "amorphous Al₂O₃": {"valence": 0.47, "conduction": 4.84}}, "G₀W₀ from HSE06, in the bulk crystal, on HSE06's scale, with no like correction to the defect's levels": {"known_error": "G₀W₀'s edges aren't shown to be better than the hybrids'. It has no vertex terms or vibrations, its gap of Si is 1.41 eV, or 26% over the 1.12 measured at room temperature, and a start from r²SCAN made seven crystals' gaps 6 to 15% narrower.", "orthorhombic Hf₀.₅Zr₀.₅O₂": {"valence": -0.77, "conduction": 5.62}}}, "lowest held charges as the Fermi level rises through the gap of orthorhombic Hf₀.₅Zr₀.₅O₂": {"HSE06": ["+1", "−1"], "HISS": ["+1", "−1"], "TASK": ["+1", "−1"], "r²SCAN": ["+1", "−1"]}, "charge_transition_levels": [{"charges": "+1/0", "eV": {"HSE06": 5.24, "HISS": 5.99, "TASK": 4.96, "r²SCAN": 4.41}, "against orthorhombic Hf₀.₅Zr₀.₅O₂": {"in the gap": ["HSE06", "HISS", "TASK", "r²SCAN"]}, "in_HSE06": {"both_charges_can_be_the_lowest": false, "mass_weighted_distortion_angstrom_root_u": 4.2, "from the edges of orthorhombic Hf₀.₅Zr₀.₅O₂, eV": {"over_valence": 5.24, "under_conduction": 0.32}, "from the edges of amorphous Al₂O₃, eV": {"over_valence": 4.86, "under_conduction": 0.58}, "at the fixed atoms of charge 0": {"vertical_level_eV": 4.08, "relaxation_energy_eV": 1.16}, "eV in a cell of twice the area": 5.27}}, {"charges": "+1/−1", "eV": {"HSE06": 4.3, "HISS": 4.93, "TASK": 3.7, "r²SCAN": 3.43}, "against orthorhombic Hf₀.₅Zr₀.₅O₂": {"in the gap": ["HSE06", "HISS", "TASK", "r²SCAN"]}, "in_HSE06": {"both_charges_can_be_the_lowest": true, "mass_weighted_distortion_angstrom_root_u": 8.5, "note": "The two charges differ in their bonds, so the distortion and any relaxation energy include that rebonding, which may have a barrier.", "from the edges of orthorhombic Hf₀.₅Zr₀.₅O₂, eV": {"over_valence": 4.3, "under_conduction": 1.27}, "from the edges of amorphous Al₂O₃, eV": {"over_valence": 3.91, "under_conduction": 1.52}, "eV in a cell of twice the area": 4.29}}, {"charges": "0/−1", "eV": {"HSE06": 3.35, "HISS": 3.88, "TASK": 2.44, "r²SCAN": 2.46}, "against orthorhombic Hf₀.₅Zr₀.₅O₂": {"in the gap": ["HSE06", "HISS", "TASK", "r²SCAN"]}, "in_HSE06": {"both_charges_can_be_the_lowest": false, "mass_weighted_distortion_angstrom_root_u": 9.3, "note": "The two charges differ in their bonds, so the distortion and any relaxation energy include that rebonding, which may have a barrier.", "from the edges of orthorhombic Hf₀.₅Zr₀.₅O₂, eV": {"over_valence": 3.35, "under_conduction": 2.22}, "from the edges of amorphous Al₂O₃, eV": {"over_valence": 2.96, "under_conduction": 2.47}, "at the fixed atoms of charge −1": {"vertical_level_eV": 0.61, "relaxation_energy_eV": 2.74}, "eV in a cell of twice the area": 3.32}}], "U = E(q+1) + E(q−1) − 2E(q), in eV, by q": {"0": {"HSE06": -1.9, "HISS": -2.11, "TASK": -2.52, "r²SCAN": -1.95}}, "charge_states": [{"charge": "+1", "formation_energy_eV": {"HSE06": -3.72, "HISS": -4.35, "r²SCAN": -2.86}, "in_HSE06": {"net_spin_moment_mu_B": 0, "atoms": [{"atom": "H286", "bonds_angstrom": {"O262": 0.988}, "iao_charge": 0.39}, {"atom": "Hf50", "bonds_angstrom": {"O122": 1.941, "O143": 1.969, "O235": 2.025, "O119": 2.026, "O104": 2.305, "O100": 2.59}, "iao_charge": 1.57, "iao_charge_in_the_clean_stack": 1.59}, {"atom": "O140", "bonds_angstrom": {"Al154": 1.742, "Al196": 1.828, "Al167": 1.892}, "bond_angles_degrees": [96.3, 128.9, 131.2], "iao_charge": -0.91, "iao_charge_in_the_clean_stack": -0.88}], "new_bonds_angstrom": {"Al158–O238": 2.23, "O262–H286": 0.99}, "broken_bonds_angstrom": {"Hf50–O140": 3.14}, "largest_move_of_a_host_atom_angstrom": {"within 5 Å": 0.73, "beyond": 0.21}, "included_correction_for_periodic_images_eV": 0.08, "near_atoms_angstrom": {"O262": [0.13, 0.99, 0.93], "H286": [1.01, 0.55, 1.02], "O141": [0.07, -1.52, -0.66], "Al158": [-0.93, -0.03, 2.02], "Al154": [0.25, 2.24, -0.32], "O138": [0.7, 1.41, -1.8], "Al161": [1.41, -2.0, 0.45], "O207": [-2.04, -1.01, 1.05], "O271": [2.25, -0.59, 1.25], "Al170": [-1.59, -2.08, -0.38], "O238": [0.36, -1.85, 1.99], "O278": [-2.32, 1.08, -1.61], "Zr44": [-0.84, 0.96, -3.02], "O140": [-1.3, 3.02, -0.17], "O277": [0.16, 0.08, 3.4], "Hf49": [0.59, -2.42, -2.45], "O149": [2.39, -2.19, -1.33], "Al167": [-3.05, 2.41, -0.53], "Al196": [-1.8, 4.38, 0.96], "O119": [-1.39, 2.85, -3.87], "O235": [-3.46, 3.57, -1.85], "O143": [-0.47, 5.2, -1.78], "Hf50": [-1.97, 4.5, -2.85], "O104": [-0.29, 5.13, -4.31], "O122": [-2.98, -5.25, -3.43], "O100": [-3.86, 3.81, -4.48]}}, "change of HSE06's formation energy in a cell of twice the area, eV": -0.01, "higher_forms_without_the_electronic_search": {"r²SCAN": [{"eV_higher": 0.05, "net_spin_moment_mu_B": 0, "new_bonds_angstrom": {"Al158–O238": 2.13, "O262–H286": 1.0}, "broken_bonds_angstrom": {"Hf50–O140": 3.08}}, {"eV_higher": 0.79, "net_spin_moment_mu_B": 0, "new_bonds_angstrom": {"O131–H286": 0.98}}, {"eV_higher": 0.83, "net_spin_moment_mu_B": 0, "new_bonds_angstrom": {"O138–H286": 1.0}}, {"eV_higher": 0.97, "net_spin_moment_mu_B": 0, "new_bonds_angstrom": {"Zr42–H286": 2.33, "O149–H286": 0.99, "Al153–O255": 2.21}, "broken_bonds_angstrom": {"O149–Al180": 2.67}}]}}, {"charge": "0", "formation_energy_eV": {"HSE06": 1.52, "HISS": 1.64, "r²SCAN": 1.54}, "in_HSE06": {"net_spin_moment_mu_B": 1, "atoms": [{"atom": "H286", "bonds_angstrom": {"O262": 0.997}, "iao_charge": 0.39}, {"atom": "Zr44", "bonds_angstrom": {"O125": 2.058, "O138": 2.085, "O119": 2.123, "O278": 2.13, "O102": 2.144, "O96": 2.156}, "iao_charge": 1.35, "iao_charge_in_the_clean_stack": 1.59}, {"atom": "Hf50", "bonds_angstrom": {"O122": 1.937, "O143": 1.97, "O235": 2.018, "O119": 2.036, "O104": 2.311, "O100": 2.604}, "iao_charge": 1.57, "iao_charge_in_the_clean_stack": 1.59}, {"atom": "O140", "bonds_angstrom": {"Al154": 1.751, "Al196": 1.814, "Al167": 1.901}, "bond_angles_degrees": [96.6, 127.1, 131.8], "iao_charge": -0.91, "iao_charge_in_the_clean_stack": -0.88}], "new_bonds_angstrom": {"Al158–O238": 2.14, "O262–H286": 1.0}, "broken_bonds_angstrom": {"Hf50–O140": 3.12}, "largest_move_of_a_host_atom_angstrom": {"within 5 Å": 0.89, "beyond": 0.22}, "hirshfeld_spins": {"Zr44": 0.4, "Hf40": 0.22}, "hyperfine_couplings_MHz": [{"atom": "Zr44", "isotope": "Zr-91", "isotropic": 19.2, "principal_values": [-4.1, 22.2, 39.3]}, {"atom": "Hf46", "isotope": "Hf-177", "isotropic": 30.9, "principal_values": [29.8, 31.0, 32.0]}, {"atom": "Hf40", "isotope": "Hf-177", "isotropic": 3.2, "principal_values": [-6.9, -1.7, 18.2]}, {"atom": "O96", "isotope": "O-17", "isotropic": -6.9, "principal_values": [-15.0, -2.9, -2.7]}], "localised_orbitals": [{"eV": 4.36, "spin": "up", "filling": 1.0, "share_on_the_near_atoms": 0.41, "largest_shares": {"Zr44": 0.34, "Hf40": 0.17, "O102": 0.08, "O96": 0.06}}], "included_correction_for_periodic_images_eV": 0.0, "near_atoms_angstrom": {"H286": [0.0, 0.0, 0.0], "O262": [-0.13, 0.76, 0.64], "O141": [0.05, -1.49, -0.62], "Al158": [-0.93, -0.08, 2.0], "Al154": [0.21, 2.18, -0.37], "O138": [0.72, 1.39, -1.86], "Al161": [1.42, -2.01, 0.46], "O207": [-2.08, -1.07, 1.06], "Al170": [-1.63, -2.11, -0.38], "O271": [2.32, -0.68, 1.27], "O238": [0.33, -1.81, 2.01], "O278": [-2.34, 1.07, -1.59], "O140": [-1.3, 3.05, -0.18], "O277": [0.2, 0.21, 3.33], "Zr44": [-0.88, 0.97, -3.13], "O149": [2.37, -2.19, -1.3], "Hf49": [0.59, -2.41, -2.45], "O125": [-0.72, -1.07, -3.29], "Al167": [-3.05, 2.4, -0.55], "Al196": [-1.8, 4.37, 0.95], "O96": [0.63, 1.45, -4.6], "O102": [-2.75, 0.63, -4.12], "O119": [-1.4, 2.87, -3.94], "O235": [-3.46, 3.57, -1.86], "O143": [-0.48, 5.2, -1.79], "Hf50": [-1.97, 4.5, -2.87], "O104": [-0.29, 5.15, -4.31], "O122": [-2.97, -5.26, -3.42], "O100": [-3.88, 3.8, -4.49]}}, "change of HSE06's formation energy in a cell of twice the area, eV": 0.02, "higher_forms_without_the_electronic_search": {"r²SCAN": [{"eV_higher": 0.91, "net_spin_moment_mu_B": 1, "new_bonds_angstrom": {"Hf49–H286": 2.16}}, {"eV_higher": 1.01, "net_spin_moment_mu_B": 1, "new_bonds_angstrom": {"Zr42–H286": 2.29, "O149–H286": 1.0}, "broken_bonds_angstrom": {"O149–Al180": 2.59}}]}}, {"charge": "−1", "formation_energy_eV": {"HSE06": 4.87, "HISS": 5.52, "r²SCAN": 4.0}, "in_HSE06": {"net_spin_moment_mu_B": 0, "atoms": [{"atom": "H286", "bonds_angstrom": {"Hf49": 1.935, "Zr44": 2.047}, "bond_angles_degrees": [114.9], "iao_charge": -0.26}], "new_bonds_angstrom": {"Zr44–H286": 2.05, "Zr45–O125": 2.8, "Hf49–H286": 1.93}, "largest_move_of_a_host_atom_angstrom": {"within 5 Å": 0.42, "beyond": 0.07}, "localised_orbitals": [{"eV": 1.07, "spin": "both", "filling": 1.0, "share_on_the_near_atoms": 0.86, "largest_shares": {"H286": 0.41, "O125": 0.09, "O138": 0.09}}], "included_correction_for_periodic_images_eV": 0.06, "near_atoms_angstrom": {"O141": [0.07, -1.5, -0.6], "O262": [-0.39, 1.55, 1.02], "Al158": [-1.06, 0.33, 1.96], "Al154": [0.15, 2.43, -0.31], "O207": [-1.99, -0.95, 1.12], "O138": [0.64, 1.63, -1.77], "Al161": [1.44, -1.99, 0.47], "Al170": [-1.6, -2.03, -0.32], "O271": [2.29, -0.61, 1.27], "H286": [0.93, -0.38, -2.59], "O238": [0.48, -2.01, 2.01], "O278": [-2.29, 1.04, -1.61], "Zr44": [-0.73, 0.76, -2.96], "O277": [0.07, 0.05, 3.31], "Hf49": [0.6, -2.28, -2.45], "O149": [2.46, -2.14, -1.33], "O140": [-1.39, 3.34, -0.59]}}, "change of HSE06's formation energy in a cell of twice the area, eV": -0.01, "higher_forms_without_the_electronic_search": {"HSE06": [{"eV_higher": 0.1, "net_spin_moment_mu_B": 0, "new_bonds_angstrom": {"Zr42–H286": 2.1, "Hf49–H286": 1.92}}], "r²SCAN": [{"eV_higher": 0.15, "net_spin_moment_mu_B": 0, "new_bonds_angstrom": {"Zr42–H286": 2.14, "Hf49–H286": 1.91}}, {"eV_higher": 0.91, "net_spin_moment_mu_B": 0, "new_bonds_angstrom": {"Zr43–O260": 2.55, "Hf48–H286": 1.93}, "broken_bonds_angstrom": {"Hf48–O108": 2.92}}, {"eV_higher": 1.08, "net_spin_moment_mu_B": 0, "new_bonds_angstrom": {"Zr42–H286": 1.87, "Al157–H286": 1.64}}, {"eV_higher": 1.24, "net_spin_moment_mu_B": 0, "new_bonds_angstrom": {"Al157–H286": 1.67, "Al165–H286": 1.64, "Al177–O267": 2.18}}, {"eV_higher": 1.98, "net_spin_moment_mu_B": 0, "new_bonds_angstrom": {"Hf48–O96": 2.48, "Al158–O238": 2.13, "O262–H286": 1.0}, "broken_bonds_angstrom": {"Hf50–O140": 3.13}}, {"eV_higher": 3.15, "net_spin_moment_mu_B": 0, "new_bonds_angstrom": {"Zr42–H286": 2.31, "O149–H286": 1.01}, "broken_bonds_angstrom": {"O149–Al180": 2.49}}]}}], "agreement_of_the_functionals": {"formation_energies_of_one_sign": "3 of 3"}, "run_times": ["r²SCAN relaxation in our DFT code (285 atoms): 179 s on 16 vCPUs (AMD EPYC).", "search of the defect's forms with the learned potential PET-MAD, 2 runs (286 atoms): 604 to 706 s each on 16 vCPUs (AMD EPYC).", "r²SCAN single point with a search for lower states in our DFT code (285 atoms): 318 s on 16 vCPUs (AMD EPYC).", "r²SCAN rough single points on the proposed forms in our DFT code, 5 runs (286 atoms): 45 to 341 s each on 16 vCPUs (AMD EPYC, Intel Xeon, Intel Xeon 6975P-C).", "r²SCAN relaxation in our DFT code, 27 runs (285 to 286 atoms): 14 to 30 s each on one H100.", "relaxations with a learned potential, and not DFT, 6 runs (286 atoms): 10 to 20 s each on one shared H100.", "r²SCAN single point with a search for lower states in our DFT code, 4 runs (286 atoms): 16 to 17 s each on one H100.", "HSE06 relaxation in our DFT code (285 atoms): 685 s on 16 vCPUs (AMD EPYC).", "HSE06 single point with a search for lower states in our DFT code (285 atoms): 51 s on one H200.", "HSE06 relaxation in our DFT code, 8 runs (286 to 571 atoms): 19 to 127 s each on one H100.", "HSE06 single point with a search for lower states in our DFT code, 5 runs (286 atoms): 51 to 211 s each on one H100.", "HISS single point with a search for lower states in our DFT code, 3 runs (286 atoms): 71 to 83 s each on one H100.", "HISS single point with a search for lower states in our DFT code (285 atoms): 72 s on one H200.", "TASK single point with a search for lower states in our DFT code, 3 runs (286 atoms): 17 to 18 s each on one H100.", "TASK single point with a search for lower states in our DFT code (285 atoms): 287 s on 16 vCPUs (AMD EPYC)."]}